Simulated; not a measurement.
{"material": "amorphous SiO₂/largely crystalline HfO₂ with an oxide layer of 75% P and 25% Zr", "family": "dipole layers between amorphous silica and largely crystalline hafnia", "design": {"dopant": "Zr", "codopant": "P", "share": 75}, "added_cations_1e14_per_cm2": {"P": 5.44, "Zr": 1.81}, "method": "Learned potentials made this structure. NEP89 quenched the two films, and PET-MAD relaxed them, and then, with every mass set to 25 u, melted the middle of the stack at 5000 K, held it at 3200 K for 4.5 ps, cooled it to 1400 K in 9 ps and then to 100 K, and relaxed it. r²SCAN at 500 eV (PAW, Γ point, dipole correction) then relaxed it for up to 12 steps, towards 0.12 eV/Å. Atoms tagged 0 stayed where the potentials put them, and those tagged 2 moved as one body. The undoped stacks' and crystalline oxides' values were calculated beforehand in the DFT code, with the same PAW files. A threshold shift is the vacuum step of a blank, which is the same stack with a layer of HfO₂, less this stack's. In trials with P alone, no chain of bonds joined the silica to the hafnia in 3 of 16 cells. The shift of such a cell is that of two separate faces with the oxide between them, and not of a bonded gate stack.", "check_against_measurements": "This method missed its check: for six elements, differences between mean shifts were 0.32 V off, where 0.25 was allowed and predicting no change gives 0.44. That supports a large change's direction, and not its size. The other quantities are unchecked. No measured shift was compared for P. No measured shift was compared for Zr.", "limits": "There is no silicon channel, gate metal or fixed charge, and the layer was put at the interface by hand. The potentials have no explicit long-range electrostatics. PET-MAD's energies favour large dipoles more than r²SCAN's do, so it probably exaggerates differences between layers. The slab's free faces can set its gap. The melt's height is fixed by an assumed volume for each oxide, which the added thickness mostly repeats.", "note": "This is one small glass. Its step scatters from glass to glass by 0.6 to 1.2 V, depending on the layer, so only the mean of many is a prediction. A state's shares are as the DFT code divides it among the atoms, and another division would give other shares.", "zero_of_the_shifts": "The blank only adds HfO₂ to HfO₂, which should shift nothing, yet its vacuum step lies 0.26 ± 0.05 V from that of the stack with no layer, for an unknown cause. So the zero of these shifts is unsure by about that much, and those from the blank were mostly more negative than the measured ones.", "threshold_shift_of_all_cells_V": {"mean": -0.471, "standard_error": 0.108, "cells": 128, "mean_from_the_stack_with_no_layer": -0.206}, "r2SCAN": {"vacuum_step_hafnia_less_silica_eV": -0.185, "slab_gap_eV": 4.134, "highest_filled_state_shares": {"O": 0.96, "Si": 0.0, "Hf": 0.04, "P": 0.0, "Zr": 0.0}, "lowest_empty_state_shares": {"O": 0.65, "Si": 0.32, "Hf": 0.01, "P": 0.0, "Zr": 0.02}, "threshold_shift_V": -1.818, "largest_force_left_eV_per_angstrom": 0.082, "dopants": {"P": {"effective_coordination_number": 3.96, "oxygen_bond_angstrom": 1.531, "share_of_its_oxygens_on_Si": 0.33, "share_of_its_oxygens_on_Hf": 0.58}, "Zr": {"effective_coordination_number": 4.94, "oxygen_bond_angstrom": 2.046, "share_of_its_oxygens_on_Si": 0.5, "share_of_its_oxygens_on_Hf": 0.3}}, "Si_O_Si_bridges": 40, "oxygens_on_one_Si": 16, "O_O_bonds": 0}, "structure_from_the_learned_potentials": {"cell_angstrom": [10.5, 10.5, 31.0], "elements": "O O Si O Si Si Si O O O O Si O O O O O O O Si O Si O Si O Si Si O O Si O Si O O O O O Si O O Si O Si Si O O Si O O O O Si Si O O O Si O Si O O O O O O O O Si O Si Si O Hf O O Hf O Hf O O Hf O Hf O O O O O Hf Hf O O Hf O O O O Hf O O Hf O O O O O O O Hf Hf O O O O Hf O Hf O Hf Hf O O Hf Hf Hf O O Hf O O Hf O Hf O O O O Hf O Hf O O O O O P O O O Zr O Zr O P O O O O O O O P P O O O O O P O P", "tags": "011100011011011010010101011011011011110001000101111110110001100010011101221111111222212112211211212112111122122121222221122211212222211122112121111111111111111111111111111", "positions_angstrom": [[1.367, 3.552, 9.387], [2.906, 5.316, 10.931], [6.802, 5.021, 9.948], [3.892, 3.762, 13.601], [2.68, 0.043, 7.592], [1.785, 3.06, 7.891], [7.221, 2.867, 6.276], [7.692, 8.174, 11.136], [7.434, 6.428, 12.734], [1.906, 1.447, 7.824], [6.596, 0.004, 11.835], [2.837, 6.708, 11.84], [5.672, 4.278, 8.979], [9.921, 7.475, 13.785], [5.903, 6.458, 14.89], [3.459, 10.0, 8.938], [2.269, 1.648, 13.259], [0.466, 3.497, 6.966], [2.461, 7.602, 8.917], [0.887, 2.016, 12.488], [6.526, 1.433, 5.874], [10.277, 9.023, 13.692], [8.234, 2.994, 7.628], [7.646, 9.812, 10.877], [9.153, 5.465, 6.898], [7.018, 5.438, 15.41], [8.906, 1.0, 14.244], [6.089, 9.77, 7.108], [7.41, 1.456, 13.871], [6.167, 0.518, 13.328], [8.081, 5.749, 9.216], [0.159, 10.146, 10.975], [0.821, 1.107, 11.126], [5.876, 3.805, 6.488], [3.504, 6.611, 13.338], [0.714, 9.631, 14.879], [6.015, 6.302, 10.704], [2.207, 3.85, 10.793], [10.291, 7.312, 8.211], [7.688, 7.738, 7.686], [4.943, 3.433, 7.799], [10.075, 1.809, 13.445], [8.811, 6.591, 8.019], [9.366, 3.856, 6.746], [3.839, 0.305, 6.444], [3.524, 7.994, 11.03], [5.399, 0.698, 6.841], [3.408, 2.781, 11.168], [9.615, 5.157, 12.56], [6.486, 4.578, 16.642], [0.538, 9.349, 12.32], [0.23, 6.188, 13.171], [8.041, 4.914, 12.687], [5.242, 8.067, 8.898], [7.395, 4.25, 11.307], [1.072, 3.546, 11.947], [3.756, 8.474, 9.47], [8.5, 3.417, 5.356], [6.584, 8.789, 8.276], [4.883, 1.424, 13.023], [1.205, 6.785, 12.014], [1.533, 9.385, 7.295], [3.312, 3.668, 7.589], [7.314, 9.8, 9.325], [8.946, 9.916, 13.872], [0.505, 9.265, 9.688], [5.182, 1.82, 8.031], [0.134, 8.872, 18.343], [0.232, 2.177, 17.437], [3.653, 2.411, 12.772], [1.046, 8.33, 8.474], [9.079, 10.46, 11.038], [8.401, 9.636, 24.11], [4.903, 0.571, 25.637], [4.427, 2.393, 20.319], [3.014, 7.148, 17.882], [9.623, 4.65, 19.506], [2.317, 1.986, 16.961], [8.24, 4.061, 21.726], [3.739, 5.414, 19.14], [10.156, 8.09, 21.502], [10.149, 5.504, 23.828], [1.397, 4.384, 24.114], [3.151, 0.248, 23.825], [3.15, 5.495, 23.819], [4.124, 2.794, 17.252], [10.151, 0.253, 23.817], [1.606, 8.453, 18.756], [4.965, 4.352, 17.909], [6.651, 6.971, 25.21], [1.399, 0.57, 25.638], [8.247, 6.439, 16.013], [5.53, 9.178, 18.276], [1.397, 3.012, 25.588], [5.004, 9.137, 22.021], [2.484, 1.616, 18.966], [4.896, 3.013, 25.592], [8.473, 0.309, 20.282], [3.149, 2.969, 23.632], [1.061, 5.915, 18.021], [6.74, 8.232, 21.503], [8.398, 5.823, 25.644], [4.544, 8.245, 16.75], [9.81, 9.151, 19.723], [3.724, 5.607, 16.606], [1.987, 3.349, 15.655], [10.15, 8.226, 23.631], [6.65, 8.225, 23.627], [6.231, 3.018, 21.34], [10.151, 6.974, 25.216], [4.9, 5.822, 25.633], [4.838, 4.345, 22.002], [10.151, 2.977, 23.63], [8.538, 9.48, 21.931], [3.151, 6.968, 25.206], [3.15, 8.221, 23.623], [10.152, 1.72, 25.212], [6.652, 0.252, 23.82], [6.651, 1.718, 25.215], [3.204, 8.65, 21.308], [8.482, 6.923, 21.532], [8.402, 0.57, 25.638], [1.4, 9.635, 24.109], [3.151, 1.718, 25.216], [10.22, 3.405, 21.334], [6.438, 4.051, 19.589], [8.4, 8.265, 25.583], [3.124, 4.861, 21.053], [4.9, 8.263, 25.581], [8.402, 3.012, 25.585], [4.9, 4.38, 24.113], [6.651, 5.5, 23.822], [8.401, 4.387, 24.115], [1.335, 9.152, 21.946], [6.939, 9.303, 19.77], [1.414, 4.206, 22.091], [1.403, 8.264, 25.582], [4.902, 9.634, 24.109], [4.149, 8.232, 19.328], [7.721, 5.552, 20.203], [1.402, 5.822, 25.639], [9.931, 1.601, 20.81], [6.645, 2.973, 23.634], [1.398, 4.195, 19.792], [2.505, 0.097, 16.265], [0.522, 5.38, 19.318], [6.121, 6.602, 20.67], [0.39, 6.52, 20.376], [2.909, 6.711, 21.321], [4.85, 8.091, 14.504], [3.102, 9.174, 14.313], [2.864, 4.908, 14.863], [4.743, 0.478, 18.665], [6.615, 7.262, 11.773], [7.272, 8.534, 17.125], [8.59, 1.019, 18.307], [9.715, 7.874, 17.383], [7.624, 4.473, 14.201], [5.857, 9.833, 14.372], [0.039, 10.248, 17.454], [1.991, 8.049, 16.247], [8.249, 7.382, 17.246], [2.132, 9.345, 15.459], [7.928, 6.556, 18.481], [5.607, 8.05, 12.505], [9.101, 1.125, 15.872], [3.325, 0.14, 20.718], [6.99, 1.278, 21.035], [9.724, 1.072, 17.296], [1.066, 5.53, 14.345], [3.747, 1.148, 19.687]]}, "structure_after_r2SCAN": {"cell_angstrom": [10.5, 10.5, 31.0], "elements": "O O Si O Si Si Si O O O O Si O O O O O O O Si O Si O Si O Si Si O O Si O Si O O O O O Si O O Si O Si Si O O Si O O O O Si Si O O O Si O Si O O O O O O O O Si O Si Si O Hf O O Hf O Hf O O Hf O Hf O O O O O Hf Hf O O Hf O O O O Hf O O Hf O O O O O O O Hf Hf O O O O Hf O Hf O Hf Hf O O Hf Hf Hf O O Hf O O Hf O Hf O O O O Hf O Hf O O O O O P O O O Zr O Zr O P O O O O O O O P P O O O O O P O P", "tags": "011100011011011010010101011011011011110001000101111110110001100010011101221111111222212112211211212112111122122121222221122211212222211122112121111111111111111111111111111", "positions_angstrom": [[1.367, 3.552, 9.387], [2.956, 5.277, 10.879], [6.809, 4.998, 9.926], [3.888, 3.695, 13.5], [2.68, 0.043, 7.592], [1.785, 3.06, 7.891], [7.221, 2.867, 6.276], [7.724, 8.133, 11.094], [7.491, 6.359, 12.662], [1.906, 1.447, 7.824], [6.578, -0.075, 11.818], [2.86, 6.664, 11.792], [5.672, 4.278, 8.979], [9.91, 7.421, 13.647], [5.906, 6.308, 14.748], [3.459, 10.0, 8.938], [2.276, 1.567, 13.187], [0.466, 3.497, 6.966], [2.461, 7.602, 8.917], [0.895, 1.991, 12.45], [6.526, 1.433, 5.874], [10.283, 8.965, 13.614], [8.234, 2.994, 7.628], [7.657, 9.776, 10.873], [9.153, 5.465, 6.898], [7.025, 5.297, 15.269], [8.901, 0.939, 14.166], [6.089, 9.77, 7.108], [7.399, 1.385, 13.818], [6.151, 0.436, 13.312], [8.081, 5.749, 9.216], [0.158, 10.159, 10.955], [0.807, 1.124, 11.063], [5.876, 3.805, 6.488], [3.514, 6.535, 13.28], [0.724, 9.52, 14.814], [6.03, 6.271, 10.67], [2.241, 3.819, 10.774], [10.291, 7.312, 8.211], [7.688, 7.738, 7.686], [4.943, 3.433, 7.799], [10.066, 1.77, 13.377], [8.811, 6.591, 8.019], [9.366, 3.856, 6.746], [3.839, 0.305, 6.444], [3.542, 7.975, 11.017], [5.399, 0.698, 6.841], [3.418, 2.71, 11.094], [9.643, 5.101, 12.418], [6.507, 4.419, 16.49], [0.572, 9.347, 12.273], [0.237, 6.133, 13.067], [8.08, 4.838, 12.587], [5.242, 8.067, 8.898], [7.407, 4.175, 11.23], [1.13, 3.528, 11.949], [3.756, 8.474, 9.47], [8.5, 3.417, 5.356], [6.584, 8.789, 8.276], [4.877, 1.343, 12.975], [1.227, 6.741, 11.925], [1.533, 9.385, 7.295], [3.312, 3.668, 7.589], [7.314, 9.8, 9.325], [8.954, 9.858, 13.784], [0.505, 9.265, 9.688], [5.182, 1.82, 8.031], [0.118, 8.705, 18.18], [0.249, 2.038, 17.348], [3.659, 2.329, 12.7], [1.046, 8.33, 8.474], [9.076, 10.451, 11.028], [8.367, 9.391, 23.905], [4.869, 0.326, 25.432], [4.399, 2.153, 20.203], [3.006, 6.951, 17.761], [9.6, 4.43, 19.266], [2.328, 1.838, 16.822], [8.211, 3.84, 21.51], [3.738, 5.192, 18.967], [10.12, 7.855, 21.314], [10.114, 5.259, 23.624], [1.362, 4.14, 23.909], [3.117, 0.003, 23.621], [3.115, 5.25, 23.614], [4.143, 2.609, 17.091], [10.117, 0.008, 23.613], [1.588, 8.268, 18.585], [4.993, 4.162, 17.751], [6.617, 6.726, 25.006], [1.365, 0.325, 25.434], [8.268, 6.286, 15.83], [5.523, 9.008, 18.123], [1.362, 2.767, 25.384], [4.974, 8.901, 21.812], [2.468, 1.451, 18.815], [4.862, 2.768, 25.387], [8.447, 0.1, 20.133], [3.114, 2.724, 23.427], [1.064, 5.714, 17.833], [6.71, 7.997, 21.308], [8.364, 5.578, 25.44], [4.554, 8.073, 16.597], [9.769, 8.938, 19.545], [3.753, 5.457, 16.461], [1.97, 3.225, 15.535], [10.115, 7.982, 23.427], [6.616, 7.98, 23.423], [6.223, 2.804, 21.167], [10.116, 6.729, 25.012], [4.866, 5.577, 25.429], [4.826, 4.143, 21.799], [10.117, 2.732, 23.426], [8.506, 9.245, 21.74], [3.117, 6.723, 25.002], [3.116, 7.976, 23.418], [10.117, 1.475, 25.007], [6.618, 0.007, 23.616], [6.617, 1.473, 25.011], [3.169, 8.417, 21.133], [8.446, 6.687, 21.333], [8.367, 0.325, 25.433], [1.366, 9.39, 23.905], [3.116, 1.473, 25.012], [10.194, 3.186, 21.123], [6.423, 3.829, 19.393], [8.365, 8.02, 25.379], [3.096, 4.63, 20.873], [4.865, 8.018, 25.376], [8.368, 2.767, 25.381], [4.865, 4.135, 23.908], [6.617, 5.255, 23.617], [8.366, 4.142, 23.911], [1.292, 8.909, 21.745], [6.923, 9.101, 19.59], [1.384, 3.98, 21.887], [1.368, 8.019, 25.378], [4.867, 9.389, 23.905], [4.151, 8.029, 19.148], [7.702, 5.342, 19.987], [1.368, 5.578, 25.435], [9.907, 1.377, 20.657], [6.611, 2.728, 23.43], [1.376, 3.978, 19.582], [2.543, -0.058, 16.165], [0.498, 5.16, 19.113], [6.1, 6.398, 20.41], [0.35, 6.296, 20.167], [2.844, 6.485, 21.086], [4.86, 7.976, 14.456], [3.106, 9.072, 14.168], [2.831, 4.801, 14.771], [4.711, 0.284, 18.511], [6.655, 7.214, 11.739], [7.279, 8.377, 16.93], [8.584, 0.876, 18.183], [9.727, 7.722, 17.181], [7.653, 4.343, 14.066], [5.845, 9.758, 14.36], [0.037, 10.107, 17.327], [2.035, 7.887, 16.082], [8.26, 7.23, 17.062], [2.158, 9.208, 15.337], [7.936, 6.398, 18.289], [5.643, 7.991, 12.465], [9.118, 1.035, 15.778], [3.252, -0.094, 20.526], [6.955, 1.054, 20.862], [9.736, 0.942, 17.2], [1.043, 5.47, 14.252], [3.712, 0.937, 19.538]]}, "run_times": ["melt and quench of 2 cells with the learned potential PET-MAD, 64 runs (171 atoms): 2,041 to 5,690 s each on 4 vCPUs (AMD EPYC, Intel Xeon).", "r²SCAN relaxation, 128 runs (171 atoms): 149 to 889 s each on 16 vCPUs (AMD EPYC, Intel Xeon).", "HSE06 single point, 4 runs (171 atoms): 454 to 640 s each on 16 vCPUs (AMD EPYC, Intel Xeon)."]}